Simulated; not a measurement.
{"formula": "ZnSnO3", "space_group": "R3c", "property": "point defect", "of": {"defect": "Sn on Zn's site"}, "method": {"name": "HSE06 supercell at one k-point, with the atoms held where r²SCAN left them after a search in PBEsol, and corrected for its size", "program": "VASP 6.6.1, with our DFT code for the band gap and the permittivities, and pydefect 0.10.1 for the correction", "known_error": "This sort of defect wasn't checked systematically, but donors' levels deeper than 0.1 eV were 0.3 eV from measured ones on average, and anion vacancies' 0.5 eV."}, "notes": ["Charges from +2 to 0 were calculated, in a supercell of 80 atoms whose images lie 10.5 Å apart. There, at one mean-value k-point, away from Γ, VASP relaxed eight defect structures with PBEsol, and then, with r²SCAN, the best at each charge that the defect held. A relaxation stops, often at its first step in the second functional, once it is predicted to gain under 4 meV more in the first or 8 meV in the second, and that gain is counted. One that runs out of steps may have up to 50 meV left. The size correction (after Kumagai and Oba) uses a static permittivity of 13 to 22 by axis.", "Only the nearest neighbours are listed, so longer bonds may be left out.", "The remaining notes are on the crystal's structure and ground state.", "The gap of an oxide of Zn, Cd, In or tetravalent Sn in r²SCAN is often half the real one."], "caution": "Some of these results are doubtful; see the notes after them.", "values": {"host_band_gap_eV": 3.14, "stable_charges": [2, 1, 0], "further_charges_may_be_stable": true, "transition_levels": [{"charges": "+2/+1", "above_valence_band_eV": 3.09, "below_conduction_band_eV": 0.05, "kind": "shallow donor"}, {"charges": "+1/0", "above_valence_band_eV": 3.13, "below_conduction_band_eV": 0.01, "kind": "shallow donor"}]}, "structure": {"cell": {"a": 5.27, "c": 14.02}, "sites": [["Zn", "6a", 0, 0, 0], ["Sn", "6a", 0, 0, 0.2179], ["O", "18b", 0.0358, 0.3569, 0.2876]], "relaxed_in": "r²SCAN", "starting_structure": "a calculated one from the Materials Project"}, "ground_state": {"method": "r²SCAN", "program": "our DFT code", "energy_above_hull_meV_per_atom": 32, "magnetic_order": "none"}, "notes_on_the_results": {"notes": ["VASP then ran HSE06 on two of the defect's structures and on the perfect cell, with the atoms held. Those are the states that were stable in r²SCAN or might become so, and the hybrid hasn't tested any other charge. The valence-band top is the perfect cell's highest level, moved by r²SCAN's step from its k-point to the true top, and the gap of 3.1 eV is HSE06's by our DFT code. These values leave out spin–orbit coupling, which hardly changes the ground state's gap.", "As the Fermi level rises through the gap, the defect's charge goes from +2 to +1, then 0. (+2/+1) is shallow: no deeper state of its electron was found, and a hydrogen-like model with a calculated band mass of 0.23 free-electron masses binds it by roughly 0.054 eV. (+1/0) is shallow: no deeper state of its electron was found, and a hydrogen-like model with a calculated band mass of 0.23 free-electron masses binds it by roughly 0.013 eV. No negative state was found to be stable in the gap.", "Counting from the valence-band top, the study from r²SCAN's energies, in the same gap, has (+2/+1) shallow, about 0.054 eV from the conduction-band bottom by a hydrogen-like model; (+1/0) shallow, about 0.013 eV from the conduction-band bottom by a hydrogen-like model.", "At a charge of +2, it has 6 O at 2.02 to 2.14 Å, where Zn had 6 O at 1.99 to 2.33 Å.", "In HSE06 some of the charge is in a band at a charge of +1, so that state is left out.", "No run was made at a negative charge, since the search stops where PBEsol shows no level of the defect's own for more electrons, so such a state isn't ruled out.", "These further numbers aren't settled. A state at a charge of +1 isn't counted, since some of the charge is in a band. If it is counted, then by HSE06's own states, at +2 and +1, (+2/+1) lies 0.49 eV inside the conduction band. The energy of so spread an electron depends on the cell. At its one k-point, the perfect crystal's lowest empty level lies 1.11 eV above the conduction-band bottom, and the electron gains up to 0.15 eV by exchange with itself.", "A shallow level's depth isn't the hybrid's own, since the model takes its mass and permittivity from the study in r²SCAN. HSE06 often makes so wide a gap too narrow, by a few tenths of an eV or, in the widest, by over 2 eV, so levels may lie further from one edge or both than is given, and one just inside the true gap may be missed.", "The remaining notes are on the crystal's structure and ground state.", "Only estimates put some other structures of this formula higher, so one may still be lower. They rest partly on a stored DFT result in VASP's r²SCAN+rVV10, shifted by a fit to the scale of our DFT code's r²SCAN, and partly on a structure that a learned potential relaxed, and DFT didn't."]}, "run_times": {"this_property": ["Our DFT code, r²SCAN single point (10 atoms, 108 k-points): 4 s on 4 vCPUs (AMD EPYC).", "Our DFT code, HSE06 single point (10 atoms, 108 k-points): 14 s on 16 vCPUs (Intel Xeon).", "Our DFT code, r²SCAN single point with band energies (10 atoms, 196 k-points, bands at 4 k-points): 5 s on 4 vCPUs (AMD EPYC).", "Our DFT code, r²SCAN DFPT Γ-point phonons, permittivity and Born charges with their ground state (10 atoms, 5×5×5 k-mesh, further k-points of its own for the field's response): 28 s on 16 vCPUs (AMD EPYC).", "pydefect, finite-size charge corrections, 12 runs: 2 to 4 s each on 4 vCPUs, summing to 30 s.", "Its runs, timed or not, include those on the perfect crystal, and the semilocal search for the defect's structures."]}}